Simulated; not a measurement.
{"property": "capture of carriers at a defect's level", "host": "silicon", "formula": "Si", "space_group": "Fd-3m", "defect": "Al on a site of Si next to an interstitial C", "symbol": "Al_Si–C_i", "level": "(+1/0)", "method": "Every value is calculated by DFT, and not measured, in our plane-wave PAW DFT code. Each is under its method's name: the screened hybrid HSE06; DD-r²SCAN, which is r²SCAN with a share of 1/ε∞ = 0.089 of unscreened exact exchange; the middle-range hybrid HISS; or plain r²SCAN, whose gap is too narrow. The cell has 216 sites, on r²SCAN's lattice, with a shifted 2×2×2 k-mesh and smooth cutoffs centred on 390 eV (HSE06, DD-r²SCAN, HISS and r²SCAN). Each charge's start came from a search of many sites, shapes and spins in r²SCAN and HSE06, on an earlier build. HSE06 relaxed those starts. To find two states that a downhill path joins, one charge's structure is then given the other charge and relaxed. Each method relaxed both states at those spins, and followed each along the line through the minima, with closed shells kept unpolarised. Lower electronic states were searched for at both minima's structures, and not at the other points. The points take a looser SCF tolerance than the default, which moved a test's energy by under 0.2 meV. Where the carrier leaves its orbital on the defect, the difference of the two curves is extended as a straight line. Levels have Kumagai and Oba's correction (Phys. Rev. B 89, 195205), and count from that method's own band edges. Cross-sections follow Alkauskas, Yan and Van de Walle (Phys. Rev. B 90, 075202), on each method's anharmonic curves. All take HSE06's electron–phonon coupling with the bands within 26 meV of the edge, uncorrected for the cell's charge, and a point charge's Sommerfeld factor at HSE06's harmonic mean mass. That analysis is by our own code. There is no spin–orbit coupling, dispersion term, vibrational entropy or narrowing of the gap by vibrations.", "lab_check": {"result": "This kind missed most of the marks that were set before it was compared with measurements. Only its levels passed. The figures are HSE06's, mostly for Si, Ge and GaN, and no gate oxide or silicon nitride was checked.", "levels": "Passed in HSE06 and DD-r²SCAN, and missed in the other two. 55 of 57 were found, and missed by 0.13 eV on average (10% of the gap), and by up to 0.67. DD-r²SCAN's missed by 0.13, HISS's by 0.18 and r²SCAN's by 0.28. Differences within a host missed by 0.14 eV, which is 90% of their mean size, though those over 0.2 eV had the right sign in 93% of pairs. The only three in oxides (Ga₂O₃ and ZnO) were all about 0.4 eV too shallow (34 to 71% of their depth). HSE06's gaps of GaN and AlN are 8% too narrow, and the other hybrids' 5 to 16% too wide. Oxides' gaps may be further off.", "relaxation_energies": "Missed. 20 were too large by 0.17 eV on average (53% of the measured mean), as an offset and not a factor, and the other hybrids' were larger still. In GaN about 0.07 eV of that comes from how the measured ones are defined. Changes within a host were good to 28%, and those over 0.1 eV had the right sign in 96% of pairs. Ten phonon energies were 37% too low, largely as they leave out the ions beyond the cell.", "light": "Missed. All 16 energies were too low, by 0.45 eV on average (17%; DD-r²SCAN's missed by 12% and HISS's by 11%) and by up to 1.3 in ZnO, though changes over 0.2 eV within a host all had the right sign. Ten widths in GaN were within 11% on average, but their order was unreliable.", "cross_sections": "Missed badly. 30 of 44 got a value. The 16 that release under three times their relaxation energy were off by a median factor of 10, and by up to 10⁵. The other 14 were off by a median factor of about 6,000, and by up to 10¹⁰ or more, nearly all too low, as were all 7 at attractive centres.", "barriers": "Missed. The cross-sections' own had a value for only 11, which missed by 0.02 eV on average, or as much as their size. Of the 16 classical barriers on the curves, 8 were under 0.1 eV, and the rest were 0.12 to 2.3 eV. So a high barrier or a small cross-section here doesn't show that the real capture is slow."}, "known_error": "A random sample, of 69 levels of 25 defects, was repeated in HSE06 in a cell about twice as large, at one k-point. In gaps over 2 eV the levels moved by 0.3% of the gap on average, the relaxation energies by 1.5% of their mean and the barriers by 5% of theirs. In narrower gaps those were 1.3%, 7% and 27%, the last mostly in a few cases. Cross-sections typically moved under twofold, but at worst by over 10⁵ (in Ge). By the later, fuller set of those repeats, about one in nine distances between the minima, and one in seven Huang–Rhys factors, moved by 10% or more. Searching 26 crossings in all coordinates changed their barriers by about 20% of their mean, and lowered 5 by over 0.1 eV. In a small cell, VASP's HSE06 repeated 172 sums of the two relaxation energies to 0.3% of their mean in the wider gaps, and to 0.5% in the narrower. In one more it ended in another electronic state, and was 55% higher. A barrier that rests on an extended curve is rough. Searching 61 defects again, with three times the random moves, found a lower state at 7 of their 183 stable charges (4%).", "definitions": "Q is the mass-weighted distance along the straight line from the higher charge's minimum (x = 0) to the lower's (x = 1). A charge's relaxation energy is its energy at the other's structure above its own minimum. Its phonon energy is from the cell's curvature along Q about that minimum, and its Huang–Rhys factor counts the phonons in its relaxation. A barrier on the curves is the least classical energy at which the two states meet, with the carrier at its band's edge. Tunnelling or a crossing off the line can make a real activation energy far lower, and a repulsive centre's field adds to it. Marcus's is (released − λ)²/4λ, for the mean relaxation energy λ, where the two are within twofold. A capture is inverted if it releases more than the final charge's relaxation energy. Light's energies are vertical ones, between the level and that band's edge. They're given where they lie in the gap and both charges keep the carrier on the defect, and don't show that it glows. A width is at half height, for a Gaussian. It takes one vibration along the line for all those in the cell, and so is narrower than they would give wherever soft and stiff ones both take part. A cross-section is for direct capture by many phonons alone, into one final structure, and is the coefficient over √(3kT/m), with the density-of-states mass. It leaves out capture through excited or hydrogen-like states, other vibrations, Auger capture and light, so a real one can be far larger. The carrier is taken to be in its band, though many oxides trap holes by themselves. A host's atom between the sites, with an empty site beside it, has sometimes just swung aside by about 1 Å, with its bonds whole. A small v is a vacancy.", "notes_with_values_in_HSE06_unless_they_name_another_method": ["Some of these results are doubtful; see the notes after them."], "band_gap_eV": {"HSE06": 1.14, "DD-r²SCAN": 1.15, "HISS": 1.42, "r²SCAN": 0.77}, "level_above_valence_band_eV": {"HSE06": -0.08, "DD-r²SCAN": -0.12, "HISS": -0.1, "r²SCAN": -0.2}, "distance_between_the_minima_u½Å": {"HSE06": 1.35, "DD-r²SCAN": 1.2, "HISS": 1.24, "r²SCAN": 1.02}, "longest_move_of_an_atom_Å": {"HSE06": 0.16, "DD-r²SCAN": 0.14, "HISS": 0.14, "r²SCAN": 0.12}, "states": [{"charge": 1, "net_spin_μB": 0, "structure_in_HSE06": "One C lies 0.99 Å from a 4-fold site of Si, with 2 Si at 1.84 Å and 1 Al at 1.87 Å. One Al lies 0.88 Å from a 4-fold site of Si, with 1 C at 1.87 Å and 4 Si at 2.37 to 3.00 Å. Those two atoms are 1.87 Å apart.", "relaxation_energy_eV": {"HSE06": 0.07, "DD-r²SCAN": 0.06, "HISS": 0.08, "r²SCAN": 0.04}, "phonon_energy_meV": {"HSE06": 18, "DD-r²SCAN": 19, "HISS": 21, "r²SCAN": 19}, "Huang_Rhys_factor": {"HSE06": 3.9, "DD-r²SCAN": 3.2, "HISS": 3.8, "r²SCAN": 2.3}}, {"charge": 0, "net_spin_μB": 1, "structure_in_HSE06": "One C lies between the sites, with 2 Si at 1.82 Å and 1 Al at 1.88 Å. One Al lies 0.73 Å from a 4-fold site of Si, with 1 C at 1.88 Å and 4 Si at 2.35 to 2.93 Å. Those two atoms are 1.88 Å apart.", "relaxation_energy_eV": {"HSE06": 0.09, "DD-r²SCAN": 0.08, "HISS": 0.1, "r²SCAN": 0.05}, "phonon_energy_meV": {"HSE06": 20, "DD-r²SCAN": 21, "HISS": 23, "r²SCAN": 21}, "Huang_Rhys_factor": {"HSE06": 4.5, "DD-r²SCAN": 3.6, "HISS": 4.2, "r²SCAN": 2.6}}], "electron_capture": {"reaction": "Al_Si–C_i(+1) + e⁻ → Al_Si–C_i(0)", "centre": "attractive", "energy_released_eV": {"HSE06": 1.22, "DD-r²SCAN": 1.27, "HISS": 1.53, "r²SCAN": 0.98}, "barrier_rests_on_an_extended_curve_in": "HSE06, DD-r²SCAN, HISS and r²SCAN", "barrier_on_the_curves_eV": {"HSE06": 2.12, "DD-r²SCAN": "over 2.5", "HISS": "over 2.5", "r²SCAN": 2.06}, "Marcus's_barrier_eV": {"HSE06": "over 2.5", "DD-r²SCAN": "over 2.5", "HISS": "over 2.5", "r²SCAN": "over 2.5"}, "emitted_light_eV": {"HSE06": 1.13}, "its_width_at_0_K_eV": {"HSE06": 0.11}, "doubts_on_the_cross_section": "In HSE06 the capture releases over three times its relaxation energy, where one vibration gives far too little, and other routes usually take over. An attractive centre often captures much faster through its hydrogen-like states.", "direct_multiphonon_cross_section_at_300_K_cm²": {"HSE06": "under 1e-24", "DD-r²SCAN": "under 1e-24", "HISS": "under 1e-24", "r²SCAN": "under 1e-24"}, "in_HSE06": {"coupling_eV_per_u½Å": 0.013, "coupling_taken_at": "Al_Si–C_i(+1)", "Sommerfeld_factor_at_300_K": 7.4}}, "hole_capture": {"reaction": "Al_Si–C_i(0) + h⁺ → Al_Si–C_i(+1)", "centre": "neutral", "energy_released_eV": {"HSE06": -0.08, "DD-r²SCAN": -0.12, "HISS": -0.1, "r²SCAN": -0.2}, "barrier_on_the_curves_eV": {"HSE06": 0.08, "DD-r²SCAN": 0.13, "HISS": 0.1, "r²SCAN": 0.27}, "Marcus's_barrier_eV": {"HSE06": 0.08, "DD-r²SCAN": 0.13, "HISS": 0.1, "r²SCAN": 0.33}, "no_cross_section": "No usable electron–phonon coupling was obtained."}, "agreement_between_methods": {"the_level_lies": {"outside the gap": "HSE06, DD-r²SCAN, HISS and r²SCAN"}, "the_lower_barrier_on_the_curves_is": {"the hole's": "HSE06, DD-r²SCAN, HISS and r²SCAN"}, "the_electron's_capture_is": {"inverted": "HSE06, DD-r²SCAN, HISS and r²SCAN"}, "the_hole's_capture_is": {"not inverted": "HSE06, DD-r²SCAN, HISS and r²SCAN"}, "range_of_λ_among_the_hybrids_as_percent_of_its_mean": 24}, "atoms_in_HSE06": {"orbital_that_takes_the_carrier": "By Löwdin's projections at x = 0.5 and one k-point, which can make like atoms differ, it has 42% on C1 (mostly p), 7% on Si4 (mostly p) and 7% on Si3 (mostly p), and 7% on the half of the atoms that is furthest from the defect.", "bonds_and_near_distances_that_change_most_Å_from_+1_to_0": ["Si2–C1 1.837 → 1.815", "Si1–C1 1.837 → 1.815", "Si6–Si2 2.353 → 2.332", "Si1–Si5 2.353 → 2.332", "Si8–Si2 2.353 → 2.332", "Si7–Si1 2.353 → 2.332"], "columns": "atom | place at x = 0, in Å from the defect's middle | move to x = 1, in Å | moments at x = 0 and 1, in μB", "nearest_atoms": ["Al1 | 0.00 0.00 0.93 | 0.00 0.00 -0.15 | 0.00 0.04", "C1 | 0.00 0.00 -0.93 | 0.00 0.00 -0.16 | 0.00 0.46", "Si1 | -1.23 1.24 -1.51 | -0.01 0.01 -0.05 | 0.00 0.05", "Si2 | 1.24 -1.23 -1.51 | 0.01 -0.01 -0.05 | 0.00 0.05", "Si3 | -1.59 -1.59 1.66 | 0.05 0.05 -0.01 | 0.00 0.04", "Si4 | 1.59 1.59 1.66 | -0.05 -0.05 0.00 | 0.00 0.04", "Si5 | -2.76 -0.05 -2.76 | -0.02 0.01 -0.01 | 0.00 0.03", "Si6 | -0.05 -2.76 -2.76 | 0.01 -0.02 -0.01 | 0.00 0.03", "Si7 | 0.05 2.76 -2.76 | -0.01 0.02 -0.01 | 0.00 0.03", "Si8 | 2.76 0.05 -2.76 | 0.02 -0.01 -0.01 | 0.00 0.03"]}, "curves_in_HSE06": {"columns": "x | Q in u½Å | the cell's energy in eV above its own minimum, of Al_Si–C_i(+1) | of Al_Si–C_i(0). Brackets mark a point that the curve leaves out, as one charge's electrons are changing their state there or before it, and a dash one that wasn't obtained.", "points": ["-5.81 | -7.86 | 2.607 | (3.599)", "-4.28 | -5.78 | 1.400 | (2.374)", "-2.82 | -3.82 | 0.605 | 1.295", "-1.38 | -1.87 | 0.143 | 0.512", "0.00 | 0.00 | 0.000 | 0.090", "0.25 | 0.34 | 0.004 | 0.051", "0.50 | 0.68 | 0.018 | 0.022", "0.75 | 1.01 | 0.041 | 0.006", "1.00 | 1.35 | 0.072 | 0.000", "2.25 | 3.04 | 0.359 | 0.139", "3.59 | 4.86 | 0.920 | 0.600", "4.96 | 6.71 | (1.778) | 1.407", "6.36 | 8.60 | (2.998) | 2.612"]}, "host_crystal": {"primitive_cell_Å": ["0.0000 2.7221 -2.7221", "-2.7221 -2.7221 0.0000", "0.0000 2.7221 2.7221"], "supercell_matrix": [[-3, -6, -3], [-3, 0, 3], [-3, 0, -3]], "nearest_image_Å": 16.3, "means_over_directions_in_HSE06": {"optical_permittivity": 11.22, "static_permittivity": 11.2}, "masses_of_one_band_and_valley_in_HSE06": {"electron": {"density_of_states": 0.32, "harmonic_mean": 0.26}, "hole": {"density_of_states": 0.57, "harmonic_mean": 0.22}}}, "notes_on_the_results": {"notes_with_values_in_HSE06_unless_they_name_another_method": ["This Al_Si–C_i(+1) lies 0.43 eV above the lowest that was found at that charge, and so is metastable. The level between the two charges' lowest states is at 0.35 eV from the valence band's edge.", "The search for starts, in HSE06 or r²SCAN, met a state a little under its own lowest Al_Si–C_i(+1), at this charge or another, in which the host had rearranged further or another defect had formed. That state wasn't taken as a start.", "In HSE06, DD-r²SCAN, HISS and r²SCAN the level lies outside the gap, so one of the two charges would give up its carrier to a band."]}, "run_times": ["HSE06 relaxation and search for lower electronic states in our DFT code, 4 runs (217 atoms): 31 to 49 s each on one H100.", "HSE06 in our DFT code: both charges' relaxations, the points of both curves, and the searches for lower electronic states (217 atoms): 417 s on one H100.", "HSE06 relaxation of the perfect supercell, and band edges in the primitive cell, in our DFT code (216 atoms): 16 s on one H200.", "HSE06 electron–phonon couplings with the band edges in our DFT code (217 atoms): 146 s on one H100.", "DD-r²SCAN in our DFT code: both charges' relaxations, the points of both curves, and the searches for lower electronic states (217 atoms): 626 s on one H100.", "DD-r²SCAN relaxation of the perfect supercell, and band edges in the primitive cell, in our DFT code (216 atoms): 20 s on one H200.", "HISS in our DFT code: both charges' relaxations, the points of both curves, and the searches for lower electronic states (217 atoms): 490 s on one H100.", "HISS relaxation of the perfect supercell, and band edges in the primitive cell, in our DFT code (216 atoms): 29 s on one H200.", "r²SCAN in our DFT code: both charges' relaxations, the points of both curves, and the searches for lower electronic states (217 atoms): 3,475 s on 32 vCPUs (AMD EPYC 9755).", "r²SCAN relaxation of the perfect supercell, and band edges in the primitive cell, in our DFT code (216 atoms): 44 s on 32 vCPUs (AMD EPYC)."]}